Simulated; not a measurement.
{"title": "HCl breaking the Sn–Si dimer bond of (*Si)₂(*SiH)SnH, on Si(100)-(2×1), with one H on each dimer atom", "sort": "cleavage of a dimer bond", "process": "chemical etching, by neutral molecules or atoms in a vacuum, with no ions, light or solvent", "equation": "(*Si)₂(*SiH)SnH + HCl(g) → (*Si)₂SnHCl + *SiH₂", "notation": "A star marks an atom that is bound to the rest of the solid, a dot a dangling bond, and (g) one molecule or atom in the gas.", "surface": "Si(100)-(2×1), with one H on each dimer atom. Sn took the place of the reacting Si atom.", "molecules": ["HCl, hydrogen chloride"], "series": [{"series": "A molecule breaks one of a surface atom's bonds (the proton's relay: none; the surface: Si(100)-(2×1), with one H on each dimer atom; the site: 1; the bond: to *SiH (a dimer bond); the atom's end groups: H; the atom's bonds to the solid: 3; the reacting element: Sn)", "what_changes": "the etchant", "here": "HCl"}, {"series": "A molecule breaks one of a surface atom's bonds (the etchant: HCl; the proton's relay: none; the surface: Si(100)-(2×1), with one H on each dimer atom; the site: 1; the atom's end groups: H; the atom's bonds to the solid: 3; the reacting element: Sn; the kind of bond: one to the solid)", "what_changes": "the bond", "here": "to *SiH (a dimer bond)"}, {"series": "A molecule breaks one of a surface atom's bonds (the etchant: HCl; the proton's relay: none; the surface: Si(100)-(2×1), with one H on each dimer atom; the site: 1; the bond: to *SiH (a dimer bond); the atom's end groups: H; the atom's bonds to the solid: 3)", "what_changes": "the reacting element", "here": "Sn"}], "method": {"slab": "The slab was cut from the bulk crystal, with 7 atomic layers and an H-capped back. The lowest 2 layers and their H are held. For this record DFT relaxed all but the 32 held atoms of the slab's 80 (SnSi₅₅H₂₄), in a periodic cell of 10.87 by 10.87 Å at 90° (1.18 nm²) that is 25 Å high. The cell's sides and the held atoms' places were set beforehand, with our DFT code, another plane-wave PAW code.", "dft": "Plane-wave PAW DFT in VASP 6.6.1, with a cutoff of 500 eV, a 2×2 mesh of k-points shifted from Γ by 0.5 and 0.5 of a step, Gaussian smearing of 0.01 eV and a dipole correction. Each gas is one molecule in a box, at the same cutoff. The PAW datasets are VASP's Cl_h, H_GW, Si and Sn_d, whose projectors are applied in real space on slabs. Structures were converged on r²SCAN+rVV10's own forces, to 0.03 eV/Å unless a doubt says otherwise, by our optimiser, in which a learned potential only chooses the next point. Each energy is then a single point from a fresh start, with its total moment held at a whole number. Where a closed shell on a slab had orbitals that polarise easily, or a narrow gap, a start with opposed moments was tried too, and a triplet if that won, if the gap was narrow or, in r²SCAN+rVV10, if one atom had filled and empty levels close together. A molecule with a small gap was tried at other total moments. Other methods began from r²SCAN+rVV10's moments, and on a slab kept an open shell's total. The lowest state is given, and that search can miss a lower one. The values in HSE06-D3(BJ), rev-vdW-DF2 and RPBE are such single points on r²SCAN+rVV10's structures, and not those methods' own minima or saddles. RPBE has no dispersion term, so can put a state that dispersion binds, as it does a large adsorbed molecule, far too high. Short launches in RPBE start each run, seed its spins, and print the charges of r²SCAN+rVV10's orbitals, which they then hold still. Their energies and forces, of which VASP can warn, aren't used. HSE06's exact exchange is on VASP's coarser grid (PRECFOCK = Fast), which by an estimate puts about 1% of such cases off by 0.02 to 0.05 eV, or over 10% of a small value.", "search": "Paths were searched with the potential PET-MAD (PET-MAD-S 1.6, learned from r²SCAN without spin), with D3(BJ) added. From 1 choice of reacting atoms it relaxed 104 poses with the bonds half made, tried to climb from 10 of them to saddles, and drove the bonds from 10 other starts, and found 20 paths, repeats included. 2 of the lowest paths were then tried in DFT. The record gives one that runs downhill from the gas if there is one, and otherwise the lowest, preferring those without side reactions. Each saddle has a negative curvature in DFT, and was followed down on both sides. A lower path, or another reaction altogether, may exist. Any barrier between the gas and the path's start wasn't searched for in DFT. Beside those counts, a second search from 26 new starts, with another learned potential, offered DFT one further path. The lowest product was also sought by a second search, from new starts.", "clusters": "A value “on a cluster” is the slab's in HSE06-D3(BJ), plus the named method's less HSE06-D3(BJ)'s on H15ClSi8Sn, which is cut from each structure around the reacting atoms, with H on its 12 cut bonds. A gas is its own cluster. Those runs are PySCF's, all-electron and scalar-relativistic (X2C), with density fitting and no counterpoise correction. The functionals are in x2c-TZVPPall with added diffuse functions, and the VV10 and rVV10 terms are evaluated on densities that were converged without them. Whatever the cluster leaves out, such as most of a molecule's binding by dispersion, stays the hybrid's. As a test of the cut, the change from r²SCAN+rVV10 to HSE06-D3(BJ) in the barrier differs by 0.00 eV between cluster and slab, or 0% of that value. In six steps of deposition, ωB97M-V's values on a cluster lay a mean 0.07 eV (6%) from its values on the whole slab in our DFT code, mostly binding more, and 0.19 eV (25%) for one adsorption.", "zero_point_terms": "They are harmonic, from the vibrations of 10 atoms at and around the reacting bonds, with all the others held. DFT's are from central differences of 0.03 Å, which soften the turning of an X–H, so that a free H₂'s or HF's reads up to about 200i cm⁻¹. "}, "known_errors": ["Where 17 saddles from the same search were set against experiments, mostly for small molecules on silicon and metals, r²SCAN+rVV10's energy from the gas was off by 0.38 eV on average (70% of their mean size), and too low in 16. Against seven measured activation energies of eliminations from silanes, halodisilanes and germanes in the gas, r²SCAN+rVV10 with zero-point terms was off by 0.18 eV on average (8%), and missed our mark on the changes between like reactions (0.28 eV off, or about 100% of their mean size). On those molecules ωB97M-V (7%) and CCSD(T) (5%) met our marks. The highest step of one atom's removal didn't predict the measured activation energies of eight whole etches of Si and SiO₂, and missed our mark. Three of those, all by halogens or their atoms, had a stage for which no path to a stable product was found, and the other five were off by 0.8 eV on average (about 80%). These checks, and any counts of repeated searches, are from calculations in our DFT code, another code. The quickest 26 of 28 steps that were searched afresh in both codes had the same sort of outcome, though in one a search found only a part of the path. Their r²SCAN+rVV10 barriers and other energies differed by a mean 0.018 eV (under 2%), and by at most 0.05 eV but for two reaction energies (0.13 and 0.28 eV), whose searches probably found different products. The other 2 weren't compared.", "In a random 44 steps with a whole barrier, a harder search from another seed moved that by a mean 0.04 eV (3%), and lowered no highest saddle by over 0.05 eV, but in two it found only a barrier 0.3 or 0.5 eV (5 or 48%) higher. Of eight with a partial or stray path, it lowered one by 1.05 eV (75% of those barriers' mean). Of 11 with no barrier, it gave a saddle in one. ", "Energies are electronic ones, extrapolated to no smearing, with no zero-point, thermal or entropy terms and no spin–orbit coupling. They hold for this slab and coverage, and the slab's size wasn't varied for this case."], "doubts": ["This is the flat monohydride, whereas a wafer that was last cleaned in HF is rougher and richer in H."], "reacting_bonds": {"mechanism_searched": "The reacting Sn atom gains Cl, and the Si atom from which it parts gains H.", "site_and_mechanism": "directly", "bonds_to_form": ["Sn49–Cl81", "Si52–H82"], "bonds_to_break": ["Cl81–H82", "Sn49–Si52"]}, "outcome": "One saddle was found on the path.", "values": [{"quantity": "barrier", "definition": "The energy of the saddle less that of the path's start.", "eV": {"r²SCAN+rVV10": 1.16, "HSE06-D3(BJ)": 1.3, "rev-vdW-DF2": 1.07, "RPBE": 1.34, "ωB97M-V on a cluster": 1.45}, "agreement": "The slab's 3 methods with dispersion span 0.23 eV, or 20% of r²SCAN+rVV10's value.", "zero_point_term_to_add_eV": {"r²SCAN+rVV10": -0.06}}, {"quantity": "saddle's energy from the gas", "definition": "The energy of the saddle less that of the reactants apart. It's negative where the saddle lies below the gas's level.", "eV": {"r²SCAN+rVV10": 1.02, "HSE06-D3(BJ)": 1.13, "rev-vdW-DF2": 0.93, "RPBE": 1.41, "ωB97M-V on a cluster": 1.31}, "agreement": "The slab's 3 methods with dispersion agree on the sign, and span 0.20 eV, or 20% of r²SCAN+rVV10's value. RPBE, without dispersion, has the same sign as r²SCAN+rVV10.", "zero_point_term_to_add_eV": {"r²SCAN+rVV10": -0.04}}, {"quantity": "reverse barrier", "definition": "The energy of the saddle less that of the path's end.", "eV": {"r²SCAN+rVV10": 1.66, "HSE06-D3(BJ)": 1.74, "rev-vdW-DF2": 1.53, "RPBE": 1.59, "ωB97M-V on a cluster": 1.97}, "agreement": "The slab's 3 methods with dispersion span 0.21 eV, or 13% of r²SCAN+rVV10's value.", "zero_point_term_to_add_eV": {"r²SCAN+rVV10": -0.1}}, {"quantity": "largest rise", "definition": "Each method's own largest rise from one state to a later one, between the reactants and the products, among the states that it calculated. In r²SCAN+rVV10 it's from the path's start to the saddle.", "eV": {"r²SCAN+rVV10": 1.16, "HSE06-D3(BJ)": 1.3, "rev-vdW-DF2": 1.07, "RPBE": 1.41, "ωB97M-V on a cluster": 1.45}, "agreement": "The slab's 3 methods with dispersion span 0.23 eV, or 20% of r²SCAN+rVV10's value.", "zero_point_term_to_add_eV": {"r²SCAN+rVV10": -0.06}}, {"quantity": "adsorption energy", "definition": "The energy of the path's start less that of the reactants apart. It's negative where the gas binds, before it reacts. Only places near the reacting sites were searched.", "eV": {"r²SCAN+rVV10": -0.15, "HSE06-D3(BJ)": -0.18, "rev-vdW-DF2": -0.14, "RPBE": 0.07, "ωB97M-V on a cluster": -0.15}, "agreement": "The slab's 3 methods with dispersion agree on the sign, and span 0.04 eV, or 27% of r²SCAN+rVV10's value. RPBE, without dispersion, has the opposite sign to r²SCAN+rVV10.", "zero_point_term_to_add_eV": {"r²SCAN+rVV10": 0.02}}, {"quantity": "reaction energy", "definition": "The energy of the path's end less that of the reactants apart. It's negative where the step releases energy. The product is the minimum in which this path ends, and may not be the lowest.", "eV": {"r²SCAN+rVV10": -0.64, "HSE06-D3(BJ)": -0.62, "rev-vdW-DF2": -0.61, "RPBE": -0.19, "ωB97M-V on a cluster": -0.66}, "agreement": "The slab's 3 methods with dispersion agree on the sign, and span 0.03 eV, or 5% of r²SCAN+rVV10's value. RPBE, without dispersion, has the same sign as r²SCAN+rVV10.", "zero_point_term_to_add_eV": {"r²SCAN+rVV10": 0.06}}], "rate_constants": {"about": "log₁₀ of rates in s⁻¹ over one saddle at one site, by harmonic transition-state theory. Each takes its method's energies, and r²SCAN+rVV10's quantum vibrations of the atoms that the zero-point terms cover, with those under 50 cm⁻¹ raised to that. The spread is that of the methods with dispersion. It isn't the whole error, since tunnelling, other paths, anharmonic motion and the other atoms' entropy are left out. None is given where a barrier is too low for the theory, or from a molecule that the method binds by under 3kT. They haven't been checked against measurements, and aren't rates of growth or etching.", "tables": [{"of": "From the gas over the saddle. It's for a free site and an ideal gas at 1 Torr, and holds while adsorbed molecules mostly desorb again. None is given where they would mostly fill the site.", "rates": [{"celsius": 25, "log10_per_second": {"r²SCAN+rVV10": -13.4, "HSE06-D3(BJ)": -15.2, "rev-vdW-DF2": -11.9, "RPBE": -20.0, "ωB97M-V on a cluster": -18.3}, "spread_in_decades": 6.4}, {"celsius": 250, "log10_per_second": {"r²SCAN+rVV10": -6.2, "HSE06-D3(BJ)": -7.3, "rev-vdW-DF2": -5.4, "RPBE": -10.0, "ωB97M-V on a cluster": -9.0}, "spread_in_decades": 3.6}, {"celsius": 600, "log10_per_second": {"r²SCAN+rVV10": -2.3, "HSE06-D3(BJ)": -2.9, "rev-vdW-DF2": -1.7, "RPBE": -4.5, "ωB97M-V on a cluster": -3.9}, "spread_in_decades": 2.2}]}, {"of": "From the path's start over the saddle. The molecule can desorb instead, so this doesn't rank gases by how readily they react.", "rates": [{"celsius": 25, "log10_per_second": {"r²SCAN+rVV10": -6.9, "HSE06-D3(BJ)": -9.2, "rev-vdW-DF2": -5.3, "RPBE": null, "ωB97M-V on a cluster": -11.8}, "spread_in_decades": 6.5}, {"celsius": 250, "log10_per_second": {"r²SCAN+rVV10": null, "HSE06-D3(BJ)": -0.3, "rev-vdW-DF2": null, "RPBE": null, "ωB97M-V on a cluster": null}}]}, {"of": "Backwards from the path's end over the saddle.", "rates": [{"celsius": 25, "log10_per_second": {"r²SCAN+rVV10": -13.9, "HSE06-D3(BJ)": -15.3, "rev-vdW-DF2": -11.8, "RPBE": -12.7, "ωB97M-V on a cluster": -19.1}, "spread_in_decades": 7.3}, {"celsius": 250, "log10_per_second": {"r²SCAN+rVV10": -2.4, "HSE06-D3(BJ)": -3.2, "rev-vdW-DF2": -1.2, "RPBE": -1.7, "ωB97M-V on a cluster": -5.4}, "spread_in_decades": 4.2}, {"celsius": 600, "log10_per_second": {"r²SCAN+rVV10": 3.8, "HSE06-D3(BJ)": 3.3, "rev-vdW-DF2": 4.5, "RPBE": 4.2, "ωB97M-V on a cluster": 2.0}, "spread_in_decades": 2.5}]}]}, "notes": ["A separate search over sites and conformers found no product of this equation alone that lies more than 0.05 eV below this path's."], "states": {"about": "All of these are r²SCAN+rVV10's, unless a key names another method. An atom's number is its place in the cell, and a bonded neighbour is any atom within about 1.3 times the sum of the covalent radii, which at a saddle can be a mere contact. Energies count from the surface before the step, with any arriving gas far away. An imaginary wavenumber is from DFT's curvature along a direction that the optimiser's model gave, so its size is roughly a lower limit. Stiff vibrations are the harmonic ones above 1300 cm⁻¹, of the atoms around the reacting bonds alone. A slab's gap and edges are those of the whole thin slab at its k-points, surface states and underside included, so they aren't the material's own. Those points omit Γ, so they can overstate even the slab's gap, and serve only to compare states. Where a molecule has no bound empty level, its LUMO is a state of its box. The dipole is the whole cell's, and is positive where its positive end is on top. Bader's charges are left out where their basins were doubtful, and on a slab with covalent bonds between like atoms, where their signs can mislead. Hirshfeld's are on another scale, and are usually several times smaller. ", "in_order": [{"state": "the surface before the step", "is": "a minimum", "lengths_Å": {"Sn49–Si52": 2.63}, "stiff_vibrations_per_cm": [1865, 2159], "bonded_neighbours_Å": {"Sn49": "H73 1.72, Si48 2.57, Si41 2.57, Si52 2.63", "Si52": "H76 1.49, Si44 2.35, Si43 2.35, Sn49 2.63"}, "hirshfeld_charges_e": {"Sn49": 0.17, "Si52": 0.05}, "gap_eV": {"r²SCAN+rVV10": 1.66, "HSE06-D3(BJ)": 2.08}, "band_edges_from_the_vacuum_eV": {"r²SCAN+rVV10": {"highest_filled": -5.16, "lowest_empty": -3.5}, "HSE06-D3(BJ)": {"highest_filled": -5.39, "lowest_empty": -3.31}}, "dipole_e_Å": 0.05}, {"state": "the arriving gas", "is": "a molecule of HCl", "lengths_Å": {"Cl81–H82": 1.28}, "stiff_vibrations_per_cm": [2979], "bonded_neighbours_Å": {"Cl81": "H82 1.28", "H82": "Cl81 1.28"}, "hirshfeld_charges_e": {"Cl81": -0.11, "H82": 0.11}, "homo_lumo_gap_eV": {"r²SCAN+rVV10": 7.79, "HSE06-D3(BJ)": 8.3}}, {"state": "the path's start", "is": "a minimum", "energy_eV": -0.15, "lengths_Å": {"Sn49–Cl81": 4.1, "Si52–H82": 2.97, "Cl81–H82": 1.28, "Sn49–Si52": 2.63}, "stiff_vibrations_per_cm": [1882, 2104, 2875], "bonded_neighbours_Å": {"Sn49": "H73 1.71, Si48 2.56, Si41 2.57, Si52 2.63", "Si52": "H76 1.50, Si43 2.35, Si44 2.35, Sn49 2.63", "Cl81": "H82 1.28", "H82": "Cl81 1.28"}, "hirshfeld_charges_e": {"Sn49": 0.16, "Si52": 0.05, "Cl81": -0.08, "H82": 0.09}, "gap_eV": {"r²SCAN+rVV10": 1.66, "HSE06-D3(BJ)": 2.08}, "dipole_e_Å": -0.08}, {"state": "the saddle", "is": "a saddle", "energy_eV": 1.02, "lengths_Å": {"Sn49–Cl81": 3.09, "Si52–H82": 1.69, "Cl81–H82": 1.83, "Sn49–Si52": 3.12}, "angles_deg": {"H82–Cl81–Sn49": 40, "Si52–Sn49–Cl81": 64, "Cl81–H82–Si52": 138, "Sn49–Si52–H82": 38}, "imaginary_wavenumber_per_cm": 734, "stiff_vibrations_per_cm": [1312, 1897, 2170], "bonded_neighbours_Å": {"Sn49": "H73 1.71, H82 2.06, Si41 2.56, Si48 2.57, Si52 3.12", "Si52": "H76 1.49, H82 1.69, Si43 2.34, Si44 2.35, Sn49 3.12", "Cl81": "none", "H82": "Si52 1.69, Sn49 2.06"}, "hirshfeld_charges_e": {"Sn49": 0.29, "Si52": 0.11, "Cl81": -0.25, "H82": -0.04}, "gap_eV": {"r²SCAN+rVV10": 1.65, "HSE06-D3(BJ)": 2.08}, "dipole_e_Å": -0.41}, {"state": "the path's end", "is": "a minimum", "energy_eV": -0.64, "lengths_Å": {"Sn49–Cl81": 2.37, "Si52–H82": 1.48, "Cl81–H82": 2.6, "Sn49–Si52": 4.28}, "stiff_vibrations_per_cm": [1882, 2157, 2219], "bonded_neighbours_Å": {"Sn49": "H73 1.72, Cl81 2.37, Si48 2.56, Si41 2.56", "Si52": "H82 1.48, H76 1.49, Si44 2.35, Si43 2.35", "Cl81": "Sn49 2.37", "H82": "Si52 1.48"}, "hirshfeld_charges_e": {"Sn49": 0.27, "Si52": 0.12, "Cl81": -0.19, "H82": -0.08}, "gap_eV": {"r²SCAN+rVV10": 1.69, "HSE06-D3(BJ)": 2.12}, "dipole_e_Å": -0.25}]}, "structures": {"about": "Positions in Å of the reacting groups and the atoms that hold them, with the vacuum along +z. The minima and saddles are r²SCAN+rVV10's. The slab is periodic in its plane, so two bonded atoms may be printed a cell apart.", "the path's start": "Si41 4.20 6.80 13.73; Si43 4.00 1.42 13.73; Si44 6.74 4.15 13.73; Si48 1.35 3.96 13.71; Sn49 3.19 4.95 15.19; Si52 5.05 3.10 14.98; H73 2.72 5.37 16.78; H76 5.53 2.60 16.31; Cl81 5.68 5.14 18.45; H82 5.70 4.08 17.71", "the saddle": "Si41 4.23 6.84 13.75; Si43 3.98 1.41 13.70; Si44 6.76 4.16 13.77; Si48 1.34 3.92 13.67; Sn49 2.98 5.16 15.22; Si52 5.17 2.95 15.01; H73 2.27 5.48 16.74; H76 5.75 2.24 16.19; Cl81 5.30 5.36 17.24; H82 4.61 4.19 16.01", "the path's end": "Si41 4.21 6.83 13.73; Si43 4.03 1.39 13.73; Si44 6.77 4.12 13.73; Si48 1.32 3.94 13.72; Sn49 2.48 5.66 15.21; Si52 5.51 2.64 15.05; H73 1.32 6.84 15.68; H76 6.47 1.69 15.68; Cl81 3.14 4.94 17.37; H82 4.80 3.36 16.13"}, "run_times": ["search for the step's paths with the learned potential PET-MAD and D3(BJ) (82 atoms): 1,022 s on 16 vCPUs (AMD EPYC).", "starts for a second search with the learned potential PET-MAD and D3(BJ) (82 atoms): 218 s on 8 vCPUs (AMD EPYC).", "searches for saddles and their ends with a learned potential, and not DFT (82 atoms): 32 s on one shared H100.", "single points on a second search's paths with the learned potential PET-MAD and D3(BJ) (82 atoms): 45 s on 4 vCPUs (AMD EPYC).", "search for the lowest product with the learned potential PET-MAD and D3(BJ) (82 atoms): 154 s on 16 vCPUs (AMD EPYC).", "first guesses at the step's saddles with the learned potential PET-MAD and D3(BJ) (82 atoms): 229 s on 16 vCPUs (AMD EPYC).", "relaxations with a learned potential, and not DFT (82 atoms): 24 s on one shared H100.", "checks of the proposed structures with the learned potential PET-MAD and D3(BJ) (82 atoms): 19 s on 8 vCPUs (AMD EPYC).", "single points of a molecule or a capped cluster in HSE06-D3(BJ), ωB97M-V, r²SCAN+rVV10, in a triple-zeta basis, in PySCF, 4 runs (23 to 25 atoms): 226 to 291 s each on 16 vCPUs (AMD EPYC).", "single points of a molecule or a capped cluster in HSE06-D3(BJ), ωB97M-V, r²SCAN+rVV10, in a triple-zeta basis, in PySCF (2 atoms): 6 s on 8 vCPUs (AMD EPYC)."]}